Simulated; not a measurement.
{"material": "amorphous Hf₅₇Al₃₈Ti₅ oxide", "family": "amorphous high-κ oxides", "design": {"base": "Hf", "second": "Al", "second_percent": 38, "third": "Ti", "third_percent": 5, "fourth": null, "fourth_percent": 0, "nitrogen": 0}, "nominal_atomic_percent": {"Al": 13.52, "Hf": 20.28, "O": 64.41, "Ti": 1.78}, "method": "One cell of this glass, which learned potentials quenched from the melt and DFT then relaxed. One cell's values scatter about the glass's. Springs kept the hot anions from pairing. So fast a quench leaves more disorder than a real glass has, and the composition may really crystallise or unmix. VASP then calculated the cells in r²SCAN+rVV10 at one k-point, without spin. A cell counts as relaxed if no force is over 0.15 eV/Å. A learned potential proposes how the ions follow a strain or a field, and directions in which it slides are pinned. That can leave one cell's modulus a fifth too high. The moduli are Voigt's averages, an upper bound. Neighbours are counted within 1.32 times the cation's usual distance to its three nearest anions, and their means are over the cations. The mean bond length averages each kind of bond's median. The formation energy is from the elements' crystals and molecules, whose runs had their own cutoff and k-meshes, with no correction. The electrons' responses are plain r²SCAN's. The spectrum is of independent electrons on a finer mesh, with the empty bands raised by HSE06's shift. Tauc's line is fitted where α is 30,000 to 200,000 per cm, and no gap is given where it ends well below the cells' lowest transitions. The index is at 633 nm, from ε∞ in a finite field, with that spectrum's dispersion.", "check_against_measurements": {"summary": "Against measurements on dense films and bulk glasses of oxides and oxynitrides, this method's mean error, and its root-mean-square error in a change, were: density 1% low and 5% (45 cases); Young's modulus 18% low and 21% (29 cases); index 1% high and 3% (34 cases); dielectric constant κ 3% low and 37% (76 cases); Tauc gap 13% low and 23% (31 cases, and 1 with no value). Over amorphous materials of all sorts, they were 1% high and 2% for 50 bond lengths, and 1% high and 13% for 53 coordination numbers. No formation energy or thermal conductivity was compared.", "properties": {"density": {"bar": "met", "least_change_taken_as_resolved": "12%"}, "Young's modulus": {"bar": "missed, with an error in a change of 21% (23% among films), against a bar of 11% and 64% for predicting no change", "least_change_taken_as_resolved": "26%"}, "refractive index": {"bar": "missed, with an error in a change of 4.1% among films, against a bar of 3.5% and 19% for predicting no change", "least_change_taken_as_resolved": "7%"}, "dielectric constant κ": {"bar": "missed, with an error in a change of 37% (45% among films), against a bar of 15% and 90% for predicting no change", "least_change_taken_as_resolved": "57%"}, "Tauc gap": {"bar": "missed, with an error in a change of 23%, against a bar of 9% and 39% for predicting no change", "least_change_taken_as_resolved": "26%"}, "mean bond length": {"bar": "missed, with an error in a change of 2.7% among films, against a bar of 2% and 22% for predicting no change", "least_change_taken_as_resolved": "4%"}, "mean coordination number": {"bar": "missed, with an error in a change of 13% (15% among films), against a bar of 10% and 69% for predicting no change", "least_change_taken_as_resolved": "17%"}}}, "atoms_in_the_cell": {"Al": 14, "Hf": 21, "O": 67, "Ti": 2}, "density_g_per_cm3": 7.365, "youngs_modulus_gpa": 151.289, "mean_coordination": 5.784, "mean_bond_length_angstrom": 2.023, "formation_energy_ev_per_atom": -3.527, "bulk_modulus_gpa": 135.227, "shear_modulus_gpa": 57.589, "failures": [], "structure_from_the_learned_potential": {"cubic_cell_side_angstrom": 10.621, "positions_angstrom": {"Al": [[9.387, 8.398, 3.454], [5.802, 1.014, 4.408], [8.433, 8.395, 7.569], [7.354, 2.509, 9.427], [8.339, 5.224, 10.316], [0.784, 10.574, 0.24], [2.864, 6.086, 1.184], [5.595, 2.79, 6.937], [7.856, 0.725, 6.941], [3.876, 9.56, 9.26], [6.108, 2.028, 1.627], [3.675, 0.665, 0.849], [6.699, 5.318, 8.103], [3.935, 6.877, 3.852]], "Hf": [[8.498, 4.476, 3.048], [6.591, 8.304, 5.322], [2.142, 1.558, 8.509], [2.361, 1.576, 3.597], [0.774, 3.373, 0.68], [0.046, 10.386, 5.618], [6.716, 7.739, 9.971], [5.675, 5.222, 1.362], [3.337, 10.09, 6.122], [0.837, 8.439, 8.444], [2.115, 8.857, 2.633], [10.569, 7.013, 0.611], [0.593, 5.04, 8.348], [10.5, 3.023, 5.63], [6.027, 8.813, 2.389], [4.153, 3.688, 9.594], [3.012, 4.071, 6.241], [8.454, 10.531, 10.418], [9.188, 1.342, 2.994], [4.052, 6.923, 7.259], [6.003, 5.098, 5.082]], "O": [[6.442, 5.68, 9.971], [7.699, 8.177, 3.329], [9.779, 4.519, 6.859], [7.694, 6.853, 8.309], [2.272, 5.619, 7.339], [6.078, 9.934, 4.158], [7.949, 9.138, 9.113], [3.934, 0.109, 7.906], [7.998, 4.067, 9.033], [9.406, 10.082, 4.043], [0.362, 1.424, 4.121], [2.042, 10.026, 9.491], [8.399, 7.627, 5.972], [10.048, 9.341, 7.262], [3.996, 0.938, 4.805], [6.381, 4.367, 3.198], [3.646, 2.741, 7.618], [0.116, 4.865, 4.569], [10.364, 7.395, 4.595], [1.974, 3.103, 4.857], [2.224, 7.711, 1.003], [6.47, 1.467, 6.067], [5.859, 7.256, 1.17], [2.081, 0.059, 1.599], [8.654, 6.982, 0.096], [0.663, 1.59, 10.079], [3.942, 5.381, 0.047], [10.172, 4.874, 10.262], [8.083, 5.494, 4.782], [7.179, 9.492, 0.866], [3.964, 5.703, 2.516], [4.031, 8.578, 2.972], [4.738, 5.092, 8.069], [5.327, 3.319, 0.689], [7.392, 9.677, 6.699], [1.271, 5.385, 1.603], [10.407, 9.173, 10.214], [0.087, 8.327, 2.253], [4.536, 8.526, 5.892], [1.842, 9.985, 4.457], [2.09, 2.685, 2.006], [6.004, 6.644, 6.543], [3.878, 5.805, 5.35], [9.644, 6.066, 2.411], [9.787, 3.031, 1.936], [2.476, 8.415, 7.31], [5.786, 2.614, 8.712], [9.471, 1.265, 6.289], [10.393, 6.836, 7.47], [7.708, 4.597, 1.208], [1.085, 6.788, 9.55], [7.044, 1.548, 3.088], [3.419, 1.762, 10.129], [4.835, 8.061, 8.872], [1.572, 0.483, 6.802], [7.356, 1.633, 0.387], [1.975, 3.875, 9.643], [4.792, 3.432, 5.426], [6.787, 4.153, 6.726], [8.892, 2.92, 4.326], [1.134, 3.118, 7.341], [4.617, 1.211, 2.231], [8.145, 1.119, 8.658], [2.144, 7.112, 3.785], [9.838, 0.356, 1.293], [5.708, 6.994, 3.968], [4.518, 9.909, 0.224]], "Ti": [[9.519, 6.164, 5.845], [0.611, 6.12, 3.415]]}}, "structure_relaxed_by_dft": {"cubic_cell_side_angstrom": 10.607, "positions_angstrom": {"Al": [[9.362, 8.38, 3.445], [5.785, 1.018, 4.405], [8.427, 8.376, 7.55], [7.356, 2.511, 9.42], [8.326, 5.229, 10.289], [0.783, 10.57, 0.259], [2.863, 6.099, 1.175], [5.578, 2.779, 6.935], [7.847, 0.717, 6.93], [3.881, 9.549, 9.266], [6.115, 2.048, 1.64], [3.673, 0.676, 0.864], [6.681, 5.316, 8.08], [3.929, 6.878, 3.858]], "Hf": [[8.497, 4.458, 3.035], [6.579, 8.29, 5.298], [2.142, 1.555, 8.501], [2.373, 1.588, 3.587], [0.772, 3.377, 0.678], [0.055, 10.352, 5.611], [6.723, 7.737, 9.953], [5.667, 5.228, 1.366], [3.327, 10.066, 6.12], [0.834, 8.433, 8.445], [2.093, 8.848, 2.645], [10.559, 7.016, 0.616], [0.586, 5.029, 8.341], [10.492, 2.998, 5.625], [5.999, 8.826, 2.359], [4.152, 3.686, 9.589], [3.006, 4.066, 6.245], [8.459, 10.52, 10.393], [9.183, 1.324, 3.003], [4.036, 6.915, 7.244], [5.993, 5.083, 5.065]], "O": [[6.427, 5.673, 9.949], [7.673, 8.179, 3.312], [9.773, 4.512, 6.834], [7.689, 6.845, 8.293], [2.254, 5.623, 7.327], [6.043, 9.919, 4.154], [7.95, 9.13, 9.088], [3.931, 0.101, 7.902], [8.0, 4.066, 9.014], [9.38, 10.06, 4.044], [0.375, 1.402, 4.111], [2.046, 10.012, 9.489], [8.394, 7.617, 5.947], [10.036, 9.316, 7.25], [3.982, 0.935, 4.808], [6.369, 4.323, 3.187], [3.649, 2.726, 7.614], [0.11, 4.832, 4.554], [10.346, 7.37, 4.569], [1.973, 3.092, 4.856], [2.203, 7.717, 0.999], [6.457, 1.457, 6.062], [5.857, 7.255, 1.163], [2.082, 0.071, 1.614], [8.646, 6.981, 0.085], [0.664, 1.591, 10.073], [3.934, 5.382, 0.045], [10.158, 4.869, 10.249], [8.075, 5.478, 4.768], [7.174, 9.493, 0.853], [3.956, 5.714, 2.509], [4.017, 8.562, 2.958], [4.717, 5.081, 8.045], [5.327, 3.321, 0.688], [7.373, 9.655, 6.688], [1.276, 5.387, 1.592], [10.398, 9.172, 10.2], [0.071, 8.354, 2.242], [4.5, 8.484, 5.848], [1.842, 9.943, 4.474], [2.092, 2.702, 2.002], [5.997, 6.633, 6.539], [3.87, 5.79, 5.341], [9.643, 6.065, 2.408], [9.777, 3.034, 1.936], [2.472, 8.408, 7.31], [5.786, 2.618, 8.708], [9.457, 1.246, 6.272], [10.365, 6.828, 7.469], [7.702, 4.623, 1.204], [1.088, 6.775, 9.535], [7.043, 1.528, 3.092], [3.419, 1.759, 10.124], [4.829, 8.057, 8.857], [1.565, 0.485, 6.796], [7.357, 1.641, 0.396], [1.975, 3.859, 9.62], [4.778, 3.419, 5.417], [6.768, 4.146, 6.718], [8.887, 2.904, 4.321], [1.139, 3.117, 7.336], [4.611, 1.235, 2.244], [8.141, 1.122, 8.643], [2.134, 7.094, 3.784], [9.839, 0.362, 1.296], [5.704, 6.964, 3.961], [4.511, 9.891, 0.256]], "Ti": [[9.505, 6.155, 5.838], [0.621, 6.082, 3.415]]}}, "run_times": ["melt and quench on the learned potential PET-MAD-S 1.6 (with VASP's single points, to correct its pressure), 6 runs (101 to 104 atoms): 6,674 to 10,040 s each on 4 vCPUs (AMD EPYC).", "r²SCAN+rVV10 relaxation in VASP, 6 runs (101 to 104 atoms): 295 to 1,325 s each on 16 vCPUs (AMD EPYC).", "r²SCAN response to a field in VASP, 4 runs (101 to 104 atoms): 1,362 to 1,843 s each on 16 vCPUs (AMD EPYC).", "r²SCAN+rVV10 force constants in VASP, 4 runs (101 to 104 atoms): 742 to 1,242 s each on 16 vCPUs (AMD EPYC, Intel Xeon).", "r²SCAN+rVV10 elastic constants in VASP, 6 runs (101 to 104 atoms): 1,082 to 2,676 s each on 16 vCPUs (AMD EPYC, Intel Xeon).", "HSE06 levels in VASP, 4 runs (101 to 104 atoms): 173 to 279 s each on 16 vCPUs (AMD EPYC).", "r²SCAN optical spectrum in VASP, 4 runs (101 to 104 atoms): 708 to 908 s each on 16 vCPUs (AMD EPYC, Intel Xeon)."]}